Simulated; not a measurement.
{"formula": "Pb7O4(BO3)Br3", "space_group": "C2/c", "property": "relaxed structure and ground state", "method": {"name": "PBE", "program": "VASP 6.6.1", "in_general": "The crystal is relaxed with density functional theory in VASP, a plane-wave PAW code, using PBE, a GGA functional, with spin. DFT starts from a learned potential's guess (PET-MAD or PET-OMat) where that lies near the starting structure, and from the starting structure too where the guess goes far. A few collinear magnetic orders are tried wherever a moment survives, and the relaxation keeps the starting symmetry unless such an order lowers it. All this is at 0 K, for perfectly ordered crystals, without zero-point energy, spin–orbit coupling, a Hubbard U or long-range dispersion forces. VASP gives the energies, forces and stresses, and our own optimiser moves the atoms and the cell, with the stress corrected for the finite cutoff.", "caveats": ["Spin–orbit coupling, which is left out, may narrow this gap. In our tests on 186 insulators with lead, pooled over methods from PBE and r²SCAN to hybrids and G₀W₀, it took 0.3 eV off the gap in the median, and up to 1.4."]}, "structure": {"cell": {"a": 16.93, "b": 9.06, "c": 22.043, "beta": 97.95}, "sites": [["Pb", "8f", 0.0318, 0.1531, 0.9498], ["Pb", "8f", 0.0367, 0.2414, 0.1135], ["Pb", "8f", 0.1091, 0.4619, 0.5144], ["Pb", "8f", 0.1124, 0.3698, 0.6791], ["Pb", "8f", 0.1487, 0.2308, 0.2843], ["Pb", "8f", 0.185, 0.0667, 0.5779], ["Pb", "8f", 0.2361, 0.167, 0.8564], ["B", "8f", 0.2166, 0.0008, 0.714], ["O", "8f", 0.0146, 0.3478, 0.0191], ["O", "8f", 0.0633, 0.0446, 0.0508], ["O", "8f", 0.1, 0.2627, 0.5866], ["O", "8f", 0.1402, 0.4236, 0.1222], ["O", "8f", 0.1903, 0.1167, 0.1758], ["O", "8f", 0.2307, 0.0247, 0.2771], ["O", "8f", 0.227, 0.139, 0.69], ["Br", "4c", 0.25, 0.25, 0], ["Br", "4e", 0, 1.0028, 0.25], ["Br", "8f", 0.0697, 0.4577, 0.8453], ["Br", "8f", 0.1692, 0.142, 0.4157]], "relaxed_in": "PBE", "starting_structure": "a measured one from the Crystallography Open Database", "before_relaxation": {"space_group": "C2/c", "cell": {"a": 16.197, "b": 8.928, "c": 21.278, "beta": 97.88}, "sites": [["Pb", "8f", 0.0327, 0.1523, 0.9465], ["Pb", "8f", 0.0384, 0.2387, 0.1143], ["Pb", "8f", 0.1122, 0.4602, 0.5144], ["Pb", "8f", 0.1144, 0.3654, 0.6833], ["Pb", "8f", 0.1393, 0.2347, 0.2827], ["Pb", "8f", 0.1901, 0.0647, 0.5756], ["Pb", "8f", 0.2295, 0.1655, 0.8533], ["B", "8f", 0.2165, 0.0036, 0.716], ["O", "8f", 0.0158, 0.3455, 0.0181], ["O", "8f", 0.066, 0.0442, 0.0491], ["O", "8f", 0.1024, 0.2611, 0.5892], ["O", "8f", 0.1428, 0.4212, 0.1253], ["O", "8f", 0.1899, 0.1037, 0.1706], ["O", "8f", 0.2286, 0.0388, 0.279], ["O", "8f", 0.2336, 0.1463, 0.6986], ["Br", "4c", 0.25, 0.25, 0], ["Br", "4e", 0, 0.9516, 0.25], ["Br", "8f", 0.0765, 0.4611, 0.8505], ["Br", "8f", 0.1693, 0.1418, 0.417]]}}, "values": {"volume_Å3_per_atom": 23.25, "density_g_per_cm3": 7.19, "formation_energy_eV_per_atom": -1.305, "band_gap_eV": 2.02, "least_direct_gap_eV": 2.06, "magnetic_order": "none"}, "measured": ["Measured at an unlisted temperature: a = 16.197 Å, b = 8.928 Å, c = 21.278 Å and β = 97.88° (Dong et al., Inorganic Chemistry, 2013; COD 4336254). The relaxed volume is 9.9% larger. In the measured cell, the relaxed fractional coordinates put the farthest atom 0.46 Å from its measured place."], "notes_on_the_results": {"notes": ["Relaxed Pb₇O₄(BO₃)Br₃: space group C2/c, 72 atoms in the primitive cell, 23.25 Å³ per atom, 7.19 g/cm³", "Neighbours: Pb1 and Pb3 have 4 O at 2.36 to 2.58 Å, 7 Pb at 3.68 to 4.01 Å and 3 Br at 3.58 to 3.85 Å [more Br from 3.97 Å]. Pb2 has 4 O (3 at 2.28 to 2.40 and 1 at 2.99 Å), 3 Br (1 at 3.46, 1 at 3.57 and 1 at 3.83 Å) and 2 Pb at 3.68 and 3.77 Å. Pb4 has 4 O (2 at 2.24 to 2.34 and 2 at 2.84 to 2.86 Å, the nearest two 82° apart) and 1 Br at 3.16 Å. Pb5 has 3 O (1 at 2.35, 1 at 2.41 and 1 at 2.78 Å, the nearest two 84° apart) and 3 Br (1 at 2.98, 1 at 3.26 and 1 at 3.47 Å). Pb6 has 4 O at 2.30 to 2.72 Å and 3 Br (1 at 3.59, 1 at 3.60 and 1 at 3.61 Å). Pb7 has 3 O (1 at 2.24, 1 at 2.46 and 1 at 2.48 Å) and 2 Br at 3.23 and 3.35 Å [1 more Br at 3.84 Å]. B has 3 O (1 at 1.38, 1 at 1.39 and 1 at 1.40 Å). O1, O2 and O3 have 4 Pb at 2.24 to 2.47 Å. O4 has 4 Pb at 2.24 to 2.58 Å. O5 has 1 B at 1.39 Å and 4 Pb at 2.48 to 2.99 Å. O6 has 1 B at 1.40 Å and 3 Pb (1 at 2.35, 1 at 2.46 and 1 at 2.86 Å). O7 has 1 B at 1.38 Å and 3 Pb (1 at 2.41, 1 at 2.56 and 1 at 2.84 Å). Br1 has 8 Pb at 3.23 to 3.81 Å. Br2 has 4 Pb (2 at 3.26 and 2 at 3.83 Å, the nearest two 101° apart). Br3 has 7 Pb at 3.16 to 3.91 Å. Br4 has 6 Pb (1 at 2.98 and 5 at 3.35 to 3.69 Å). The shortest Pb–B distance is 2.94 Å.", "DFT ends in this structure from a learned potential's guess, which lay near the starting structure.", "Formation energy: −1.305 eV per atom, from fcc Pb (space group Fm-3m), α-rhombohedral B (space group R-3m), O₂ molecules and solid Br₂ (space group Cmce).", "Magnetism: no moments survive from a start with parallel spins.", "Band gap (PBE): 2.02 eV, indirect, from a point near k = (0.19, 0.37, −0.02) to Γ. At their nearest, the two edges' k-points lie 0.27 Å⁻¹ apart. The least direct gap is 2.06 eV, at Γ. Spin–orbit coupling, which is left out, may narrow this gap. In our tests on 186 insulators with lead, pooled over methods from PBE and r²SCAN to hybrids and G₀W₀, it took 0.3 eV off the gap in the median, and up to 1.4. Here k is in the reciprocal axes of the conventional cell."]}, "run_times": {"this_calculation": ["The learned potential PET-MAD, first guess at the structure, which DFT may not use (72 atoms): 17 s on 4 vCPUs (AMD EPYC).", "VASP, PBE single point (72 atoms, 4 k-points, spin-polarised, light settings): 22 min on 32 vCPUs (AMD EPYC).", "The learned potential PET-OMat, finite-difference Hessian to precondition DFT's relaxation, 2 runs (72 atoms): 20 to 27 s each on 4 vCPUs.", "VASP, PBE relaxation, 2 runs (72 atoms): 74 min (15 k-points, 3 steps) and 2.4 h (4 k-points, 10 steps) on 32 vCPUs.", "VASP, PBE single point with band energies (72 atoms, 9 k-points, bands at 72 k-points): 3.2 h on 32 vCPUs (Intel Xeon).", "Together these used 229 vCPU-hours."]}}